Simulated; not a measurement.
{"material": "amorphous Ta₅₉Nb₂₃Al₁₈", "family": "amorphous metals", "design": {"base": "Ta", "second": "Nb", "second_percent": 23, "third": "Al", "third_percent": 18, "fourth": null, "fourth_percent": 0}, "nominal_atomic_percent": {"Al": 18.0, "Nb": 23.0, "Ta": 59.0}, "method": "One cell of this glass, which learned potentials quenched from the melt and DFT then relaxed. One cell's values scatter about the glass's. So fast a quench leaves more disorder than a real glass has, and the composition may really crystallise or unmix. VASP then calculated the cells in r²SCAN at one k-point, without spin. A cell counts as relaxed if no force is over 0.15 eV/Å. For the moduli, our DFT code relaxed the atoms of this cell further, to a tolerance of 0.01 eV/Å, in r²SCAN at one k-point, at VASP's volume and with spin treated as in VASP. No atom moved by more than 0.05 Å. Our DFT code then relaxed the atoms again under each of six strains, at ±1%. A cell gives no moduli if an atom then moves by over 0.15 Å. One k-point is coarse for a metal, so a finer mesh could move the moduli either way. The moduli are Voigt's averages, an upper bound. Neighbours are counted within the mean of their solid-angle shells, and their means are over the atoms. The mean bond length averages each kind of bond's median. The formation energy is from the elements' crystals and molecules, whose runs had their own cutoff and k-meshes, with no correction.", "check_against_measurements": {"summary": "Against measurements on amorphous metals, this method's mean error, and its root-mean-square error in a change, were: density 3% high and 9% (31 cases); Young's modulus 9% low and 17% (58 cases, and 2 with no value). Over amorphous materials of all sorts, they were 1% high and 2% for 50 bond lengths, and 1% high and 13% for 53 coordination numbers. No formation energy or thermal conductivity was compared. Magnetisations were compared almost only for alloys rich in Fe, Co and Ni. The spins start parallel, so a dilute alloy can keep a moment here and really be no ferromagnet, as Co₄₅Y₅₅ did, with 0.12 T. Moduli for which DFT relaxed the atoms under strain, as here, weren't compared with measurements. In those that were, a learned potential proposed how the atoms shift, which relaxes them less fully, and so gives stiffer values. So this record's method is probably further below measured moduli, on average, than that comparison shows.", "properties": {"density": {"bar": "missed, with an error in a change of 9%, against a bar of 5.5% and 80% for predicting no change", "least_change_taken_as_resolved": "10%"}, "Young's modulus": {"bar": "unchecked", "least_change_taken_as_resolved": "22%"}}}, "atoms_in_the_cell": {"Al": 18, "Nb": 23, "Ta": 59}, "density_g_per_cm3": 12.3, "youngs_modulus_gpa": 137.38, "mean_coordination": 12.76, "mean_bond_length_angstrom": 2.964, "formation_energy_ev_per_atom": -0.002, "bulk_modulus_gpa": 172.409, "shear_modulus_gpa": 50.242, "failures": [], "structure_from_the_learned_potential": {"cubic_cell_side_angstrom": 12.168, "positions_angstrom": {"Al": [[9.086, 7.512, 6.876], [0.949, 8.045, 5.155], [5.407, 6.702, 10.625], [0.142, 11.413, 7.749], [10.51, 8.371, 4.854], [5.986, 11.658, 11.26], [8.222, 0.012, 4.242], [9.144, 8.087, 2.609], [7.192, 9.21, 7.695], [4.371, 5.984, 3.748], [6.444, 4.486, 4.558], [5.63, 11.254, 3.827], [11.808, 1.827, 0.845], [7.794, 2.088, 8.2], [0.512, 1.863, 7.89], [4.064, 10.574, 1.636], [12.111, 7.974, 10.237], [9.54, 3.354, 0.248]], "Nb": [[7.062, 12.049, 6.641], [9.647, 10.533, 6.835], [7.958, 11.521, 9.283], [10.155, 5.979, 11.218], [9.54, 5.687, 1.616], [6.768, 9.148, 10.407], [2.479, 7.958, 2.653], [11.336, 5.88, 6.041], [7.948, 4.836, 6.998], [5.175, 8.618, 3.432], [4.941, 3.889, 2.027], [2.214, 2.634, 0.305], [7.749, 9.272, 4.729], [2.423, 5.395, 1.756], [1.633, 12.099, 1.614], [10.697, 0.845, 5.748], [3.561, 7.73, 5.672], [8.978, 5.813, 4.429], [3.688, 3.243, 4.528], [6.162, 1.754, 3.991], [6.422, 0.489, 1.601], [0.337, 7.122, 0.76], [4.901, 7.066, 1.078]], "Ta": [[2.01, 5.438, 5.187], [5.872, 3.977, 9.319], [7.747, 3.462, 2.353], [11.644, 3.182, 10.247], [11.608, 8.763, 7.555], [2.606, 2.711, 9.841], [10.035, 0.986, 11.123], [6.967, 9.709, 1.626], [8.52, 2.701, 5.252], [4.9, 10.756, 8.783], [1.597, 7.22, 7.96], [11.277, 11.381, 0.736], [7.536, 6.508, 9.064], [1.749, 0.761, 5.306], [8.598, 10.904, 11.982], [12.004, 4.469, 0.908], [10.35, 8.762, 0.21], [11.987, 5.975, 3.381], [0.004, 9.263, 2.615], [12.099, 10.624, 5.12], [4.334, 0.373, 5.991], [3.919, 4.742, 11.613], [9.32, 8.577, 9.548], [5.851, 2.72, 6.562], [7.021, 4.726, 11.982], [7.772, 7.465, 0.071], [8.899, 3.922, 9.782], [3.766, 1.029, 2.749], [9.863, 10.568, 3.043], [6.491, 7.121, 5.739], [3.287, 12.089, 11.276], [1.331, 2.983, 2.899], [4.74, 5.307, 6.625], [2.418, 10.024, 6.834], [0.653, 0.429, 10.543], [3.401, 5.458, 8.958], [10.163, 0.857, 8.482], [10.695, 5.99, 8.669], [11.809, 0.649, 3.356], [6.957, 6.421, 2.665], [2.68, 7.365, 11.086], [1.322, 9.771, 12.139], [0.905, 4.496, 7.921], [9.212, 1.002, 1.851], [5.141, 9.808, 6.026], [2.665, 0.274, 8.339], [7.513, 1.85, 11.239], [2.692, 10.453, 4.079], [10.989, 10.566, 10.051], [0.295, 3.213, 5.377], [4.993, 2.211, 11.889], [1.958, 9.878, 9.485], [4.492, 8.11, 8.428], [4.305, 9.36, 11.365], [10.431, 3.415, 7.35], [1.067, 5.34, 10.668], [10.513, 3.35, 3.109], [3.111, 2.901, 7.154], [5.268, 1.232, 9.098]]}}, "structure_relaxed_by_dft": {"cubic_cell_side_angstrom": 12.154, "positions_angstrom": {"Al": [[9.067, 7.495, 6.853], [0.935, 8.072, 5.185], [5.391, 6.676, 10.577], [0.154, 11.396, 7.697], [10.456, 8.344, 4.8], [6.001, 11.619, 11.318], [8.326, 0.134, 4.243], [8.949, 8.061, 2.61], [7.188, 9.208, 7.692], [4.365, 5.991, 3.752], [6.444, 4.476, 4.561], [5.684, 11.24, 3.817], [11.827, 1.827, 0.839], [7.81, 2.071, 8.239], [0.508, 1.863, 7.886], [4.059, 10.549, 1.641], [12.1, 7.966, 10.245], [9.535, 3.411, 0.256]], "Nb": [[7.102, 12.031, 6.615], [9.641, 10.505, 6.882], [7.95, 11.5, 9.288], [10.136, 5.986, 11.2], [9.596, 5.725, 1.645], [6.726, 9.099, 10.393], [2.5, 7.949, 2.734], [11.312, 5.877, 6.017], [7.926, 4.833, 7.0], [5.228, 8.607, 3.442], [4.847, 3.877, 2.053], [2.248, 2.581, 0.288], [7.738, 9.344, 4.74], [2.415, 5.411, 1.691], [1.576, 12.078, 1.697], [10.705, 0.876, 5.839], [3.589, 7.728, 5.705], [8.984, 5.764, 4.399], [3.709, 3.228, 4.547], [6.111, 1.752, 4.023], [6.523, 0.528, 1.665], [0.403, 7.12, 0.775], [4.833, 7.034, 1.025]], "Ta": [[2.048, 5.463, 5.279], [5.836, 3.943, 9.335], [7.695, 3.417, 2.337], [11.632, 3.201, 10.224], [11.555, 8.743, 7.545], [2.624, 2.707, 9.82], [10.032, 1.034, 11.114], [6.9, 9.711, 1.522], [8.55, 2.773, 5.227], [4.887, 10.755, 8.796], [1.544, 7.247, 7.978], [11.284, 11.35, 0.74], [7.513, 6.491, 9.048], [1.681, 0.748, 5.323], [8.642, 10.847, 11.917], [12.035, 4.45, 0.85], [10.388, 8.7, 0.256], [12.043, 5.957, 3.379], [12.117, 9.164, 2.648], [11.98, 10.627, 5.04], [4.294, 0.36, 5.946], [3.94, 4.706, 11.561], [9.293, 8.547, 9.563], [5.858, 2.663, 6.576], [6.993, 4.718, 11.991], [7.806, 7.428, 0.01], [8.873, 3.961, 9.795], [3.748, 0.995, 2.75], [9.706, 10.535, 2.872], [6.496, 7.124, 5.693], [3.295, 12.068, 11.296], [1.372, 2.916, 2.896], [4.801, 5.255, 6.586], [2.372, 10.008, 6.825], [0.655, 0.402, 10.566], [3.402, 5.471, 8.869], [10.185, 0.835, 8.51], [10.699, 6.019, 8.662], [11.664, 0.729, 3.365], [6.886, 6.317, 2.578], [2.686, 7.373, 10.994], [1.382, 9.741, 0.02], [0.896, 4.513, 7.844], [9.233, 1.028, 1.759], [5.148, 9.811, 6.032], [2.669, 0.277, 8.334], [7.515, 1.837, 11.227], [2.718, 10.458, 4.115], [10.979, 10.547, 10.026], [0.273, 3.236, 5.349], [5.007, 2.2, 11.916], [1.931, 9.912, 9.49], [4.43, 8.12, 8.417], [4.299, 9.355, 11.366], [10.387, 3.416, 7.349], [1.118, 5.305, 10.619], [10.518, 3.381, 3.084], [3.063, 2.894, 7.109], [5.274, 1.205, 9.104]]}}, "run_times": ["tight r²SCAN relaxation in our DFT code, 6 runs (100 atoms): 45 to 129 s each on 16 vCPUs (AMD EPYC).", "r²SCAN relaxations in our DFT code at a strain of each sign, 31 runs (100 atoms): 70 to 265 s each on 16 vCPUs (AMD EPYC, Intel Xeon)."]}